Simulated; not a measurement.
{"material": "amorphous Tm₀.₇La₀.₃O₁.₅ on GaN", "family": "amorphous insulators on GaN and silicon carbide", "design": {"channel": "GaN", "host": "Tm", "guest": "La", "share": 0.3, "nitrogen": 0}, "what": "one cell of amorphous Tm₀.₇La₀.₃O₁.₅", "formula": "La12Tm28O60", "method": "Quenched from the melt with the learned potential PET-MAD, which also gave the vibrations, and relaxed with its cell in r²SCAN (our DFT code). The gap with vibrations is from one snapshot, so its difference from the gap at rest is noisy. A gap is at Γ. It passes over one filled level for every 20 anions, and up to as many empty ones that are spread over fewer than ten atoms. The optical permittivity is from r²SCAN in VASP.", "check_against_measurements": {"summary": "Barriers for holes were compared with 18 photoemission values from three groups, mostly of simple oxides on GaN. A change of insulator within one group's values was 0.63 eV off, against 1.03 eV for predicting no change, but among the metal oxides alone it was hardly better than predicting no change. Barriers for electrons failed the same check (1.6 eV off, no better than no change), and oxynitrides, the interface's own dipole and the other properties are unchecked.", "properties": {"barrier for holes": {"bar": "missed, with an error in a change of 0.63 eV, where 0.5 was allowed and predicting no change gives 1.03", "least_change_taken_as_resolved": "0.65 eV"}}, "failed": {"barrier for electrons": "an error in a change of 1.63 eV, against a bar of 0.50 and 1.60 for predicting no change"}}, "known_limit": "Against 12 measured cases on GaN and SiC, ten of this method's conduction edges were within about 0.8 eV, as often high as low. MgO's was about 3 eV too low, and that of an oxide of Al and Ti 1.5 eV too high. So a change in the barrier for electrons between insulators was no better than predicting none. Where our DFT code holds a lanthanide's 4f shell in the core, it uses pslibrary's PAW files with an added f projector. That projector was set by agreement with VASP, so a repeat in VASP isn't wholly independent.", "caveats": ["The learned potential treated Tm as Lu. DFT has Tm with its 4f shell in the core, so the edges leave out any 4f levels.", "By our own rule, a cell is partly crystallised if its cations' strongest Bragg peak is over half a perfect crystal's. Glassy ones have 0.15 to 0.4 of it, and some lie between.", "The hybrid's gaps of these glasses can miss those of real films by about 2 eV either way. Silica's is 9.9 eV against a measured 8.9 (Afanas'ev and Stesmans, 2000), and MgO's barriers on GaN are 2.3 eV for holes and 0.1 for electrons, against a measured 1.2 and 2.8 (Supardan and colleagues, 2019)."], "quench_ps": 13.8, "partly_crystallised": false, "density_g_cm3": 7.757, "optical_permittivity_zz": 3.785, "gap_ev": {"r2scan": 3.826, "hse06": 4.815, "dielectric_dependent_pbe0": 5.675, "dielectric_dependent_pbe0_with_vibrations": 5.471}, "cations": {"La": {"anions_around": 6.5, "median_bond_angstrom": 2.452}, "Tm": {"anions_around": 5.893, "median_bond_angstrom": 2.218}}, "largest_force_left_ev_angstrom": 0.039, "structure_from_learned_potential": {"lattice_angstrom": [[11.589, 0.0, 0.0], [0.0, 11.589, 0.0], [0.0, 0.0, 11.589]], "sites_fractional": [["O", 0.6112, 0.6786, 0.4474], ["La", 0.6306, 0.1965, 0.9504], ["Tm", 0.0939, 0.1029, 0.8355], ["O", 0.1746, 0.4876, 0.3438], ["La", 0.144, 0.8004, 0.7736], ["O", 0.6377, 0.1201, 0.5753], ["Tm", 0.2373, 0.5644, 0.9308], ["La", 0.299, 0.3369, 0.4111], ["O", 0.9287, 0.0124, 0.2078], ["Tm", 0.4189, 0.8926, 0.2294], ["Tm", 0.0797, 0.3022, 0.6196], ["O", 0.2075, 0.1726, 0.6978], ["O", 0.1606, 0.5377, 0.0986], ["O", 0.3854, 0.6453, 0.9971], ["O", 0.1656, 0.9467, 0.9178], ["Tm", 0.9706, 0.8967, 0.5472], ["O", 0.6069, 0.6648, 0.9074], ["O", 0.8671, 0.8233, 0.986], ["Tm", 0.5477, 0.2741, 0.5496], ["O", 0.378, 0.9231, 0.4203], ["O", 0.7635, 0.3582, 0.779], ["Tm", 0.5588, 0.6317, 0.0865], ["O", 0.832, 0.7893, 0.5088], ["O", 0.9733, 0.0782, 0.9733], ["O", 0.5111, 0.9001, 0.8908], ["O", 0.8809, 0.5327, 0.4647], ["O", 0.4787, 0.2192, 0.0705], ["O", 0.4091, 0.1518, 0.506], ["O", 0.4704, 0.36, 0.6932], ["Tm", 0.5427, 0.3518, 0.1825], ["Tm", 0.7873, 0.4553, 0.1011], ["Tm", 0.6898, 0.7469, 0.6112], ["O", 0.5569, 0.8819, 0.5871], ["O", 0.9245, 0.2533, 0.2758], ["O", 0.6809, 0.3994, 0.5147], ["O", 0.0109, 0.6986, 0.3385], ["Tm", 0.9287, 0.3933, 0.8579], ["O", 0.9869, 0.971, 0.7275], ["Tm", 0.3518, 0.9926, 0.9123], ["Tm", 0.348, 0.5057, 0.671], ["O", 0.5049, 0.3242, 0.3714], ["O", 0.2903, 0.4201, 0.8347], ["O", 0.7167, 0.2746, 0.1226], ["Tm", 0.0934, 0.991, 0.0922], ["La", 0.6047, 0.4858, 0.8141], ["O", 0.2501, 0.1678, 0.9357], ["Tm", 0.8473, 0.9714, 0.88], ["Tm", 0.8308, 0.3777, 0.3692], ["La", 0.8286, 0.1562, 0.6398], ["O", 0.9377, 0.3312, 0.0334], ["Tm", 0.4427, 0.7383, 0.8372], ["Tm", 0.2964, 0.5618, 0.2235], ["O", 0.2824, 0.65, 0.7667], ["Tm", 0.5376, 0.0149, 0.4566], ["O", 0.0875, 0.6709, 0.912], ["O", 0.1322, 0.1512, 0.1867], ["Tm", 0.3412, 0.2513, 0.7944], ["Tm", 0.3037, 0.1849, 0.1112], ["O", 0.8575, 0.5443, 0.9485], ["O", 0.9014, 0.0536, 0.4913], ["O", 0.5012, 0.6373, 0.689], ["O", 0.4699, 0.1204, 0.8202], ["Tm", 0.7802, 0.6998, 0.8793], ["La", 0.0774, 0.37, 0.1865], ["O", 0.4778, 0.5306, 0.2263], ["O", 0.3068, 0.3491, 0.2034], ["La", 0.9966, 0.6763, 0.0852], ["O", 0.9956, 0.467, 0.6944], ["Tm", 0.8242, 0.4604, 0.6237], ["La", 0.4196, 0.7386, 0.5082], ["Tm", 0.012, 0.1088, 0.3527], ["La", 0.7153, 0.8972, 0.1528], ["La", 0.0765, 0.5759, 0.5002], ["Tm", 0.5631, 0.5064, 0.3986], ["O", 0.985, 0.2358, 0.768], ["O", 0.7262, 0.0876, 0.8021], ["O", 0.9194, 0.4931, 0.2278], ["O", 0.5785, 0.9795, 0.2855], ["La", 0.814, 0.6669, 0.338], ["O", 0.1196, 0.7669, 0.5608], ["O", 0.2092, 0.4251, 0.5797], ["Tm", 0.1484, 0.8089, 0.3302], ["O", 0.7414, 0.0467, 0.0303], ["O", 0.3974, 0.5334, 0.4848], ["O", 0.5422, 0.8046, 0.1381], ["O", 0.7478, 0.6681, 0.1404], ["La", 0.2529, 0.0404, 0.5448], ["O", 0.1457, 0.2039, 0.463], ["O", 0.6941, 0.4598, 0.2735], ["O", 0.1135, 0.8244, 0.1565], ["O", 0.3268, 0.8895, 0.7481], ["Tm", 0.8722, 0.1655, 0.1127], ["O", 0.9111, 0.3086, 0.5318], ["O", 0.3266, 0.9979, 0.1091], ["Tm", 0.5853, 0.9836, 0.7458], ["O", 0.7376, 0.8506, 0.7652], ["O", 0.6056, 0.4501, 0.0205], ["O", 0.1065, 0.9599, 0.421], ["O", 0.7507, 0.6034, 0.7153], ["O", 0.3162, 0.7308, 0.303]]}, "structure_after_r2scan": {"lattice_angstrom": [[11.593, -0.066, -0.024], [-0.066, 11.907, -0.274], [-0.024, -0.274, 11.416]], "sites_fractional": [["O", 0.6106, 0.6803, 0.4517], ["La", 0.6309, 0.1951, 0.944], ["Tm", 0.0933, 0.1025, 0.8328], ["O", 0.177, 0.4957, 0.3346], ["La", 0.1482, 0.7994, 0.7731], ["O", 0.6489, 0.1387, 0.5462], ["Tm", 0.2247, 0.5615, 0.924], ["La", 0.2977, 0.3475, 0.4023], ["O", 0.9197, 0.0172, 0.2043], ["Tm", 0.4183, 0.8863, 0.2281], ["Tm", 0.0836, 0.3075, 0.6206], ["O", 0.2118, 0.1769, 0.6981], ["O", 0.148, 0.5341, 0.0916], ["O", 0.3765, 0.6307, 0.0126], ["O", 0.1646, 0.9494, 0.9138], ["Tm", 0.9728, 0.8985, 0.5432], ["O", 0.6045, 0.659, 0.9186], ["O", 0.8743, 0.8313, 0.991], ["Tm", 0.5491, 0.2798, 0.5409], ["O", 0.3757, 0.9208, 0.4233], ["O", 0.766, 0.355, 0.7745], ["Tm", 0.5654, 0.6257, 0.098], ["O", 0.835, 0.7848, 0.5191], ["O", 0.9707, 0.0802, 0.9697], ["O", 0.5078, 0.8945, 0.9122], ["O", 0.8872, 0.5333, 0.4666], ["O", 0.4714, 0.2273, 0.0538], ["O", 0.4148, 0.1544, 0.4936], ["O", 0.4714, 0.36, 0.6987], ["Tm", 0.539, 0.3543, 0.1769], ["Tm", 0.7895, 0.4508, 0.0989], ["Tm", 0.6897, 0.7409, 0.6193], ["O", 0.5623, 0.8834, 0.59], ["O", 0.9253, 0.2548, 0.2753], ["O", 0.6801, 0.4098, 0.5143], ["O", 0.0094, 0.7055, 0.3323], ["Tm", 0.931, 0.3897, 0.8582], ["O", 0.9904, 0.965, 0.7263], ["Tm", 0.3517, 0.9907, 0.9151], ["Tm", 0.349, 0.5025, 0.6712], ["O", 0.5013, 0.3329, 0.3665], ["O", 0.2743, 0.4143, 0.8259], ["O", 0.7122, 0.2757, 0.1263], ["Tm", 0.0803, 0.9858, 0.0913], ["La", 0.6114, 0.4844, 0.8132], ["O", 0.2493, 0.1641, 0.9379], ["Tm", 0.847, 0.967, 0.876], ["Tm", 0.8277, 0.3795, 0.3669], ["La", 0.8261, 0.161, 0.6373], ["O", 0.93, 0.3278, 0.0327], ["Tm", 0.4423, 0.7302, 0.8541], ["Tm", 0.2987, 0.5679, 0.208], ["O", 0.2824, 0.6453, 0.769], ["Tm", 0.5406, 0.0141, 0.4596], ["O", 0.0854, 0.6789, 0.911], ["O", 0.1284, 0.1439, 0.1851], ["Tm", 0.3445, 0.2507, 0.8054], ["Tm", 0.3017, 0.1781, 0.1156], ["O", 0.8565, 0.539, 0.9487], ["O", 0.9032, 0.05, 0.4923], ["O", 0.504, 0.6401, 0.6956], ["O", 0.468, 0.1085, 0.8175], ["Tm", 0.7806, 0.6966, 0.8969], ["La", 0.0757, 0.3709, 0.1823], ["O", 0.4746, 0.5262, 0.2275], ["O", 0.3002, 0.3473, 0.1964], ["La", 0.9985, 0.6799, 0.0931], ["O", 0.9999, 0.463, 0.7018], ["Tm", 0.8309, 0.4639, 0.6247], ["La", 0.4131, 0.7451, 0.5221], ["Tm", 0.0084, 0.1135, 0.3529], ["La", 0.7155, 0.9031, 0.1503], ["La", 0.0827, 0.5798, 0.4912], ["Tm", 0.5601, 0.5117, 0.4036], ["O", 0.9884, 0.2343, 0.7659], ["O", 0.7243, 0.078, 0.7929], ["O", 0.9195, 0.4883, 0.2315], ["O", 0.5764, 0.9787, 0.2845], ["La", 0.8117, 0.6629, 0.3416], ["O", 0.134, 0.7721, 0.5483], ["O", 0.2058, 0.4324, 0.5717], ["Tm", 0.1553, 0.8113, 0.3381], ["O", 0.737, 0.0478, 0.0253], ["O", 0.3943, 0.54, 0.4885], ["O", 0.5473, 0.7952, 0.1469], ["O", 0.7574, 0.6711, 0.1347], ["La", 0.2536, 0.0565, 0.5316], ["O", 0.1483, 0.2106, 0.4574], ["O", 0.6934, 0.472, 0.2726], ["O", 0.1177, 0.8285, 0.1599], ["O", 0.3392, 0.8707, 0.7554], ["Tm", 0.8679, 0.1668, 0.1109], ["O", 0.912, 0.3104, 0.5293], ["O", 0.3353, 0.998, 0.1109], ["Tm", 0.581, 0.9642, 0.7624], ["O", 0.7287, 0.8409, 0.7828], ["O", 0.608, 0.4468, 0.0177], ["O", 0.1054, 0.9673, 0.416], ["O", 0.7552, 0.6043, 0.7222], ["O", 0.3187, 0.7292, 0.3003]]}, "run_times": ["r²SCAN and HSE06 on the channel's crystal in our DFT code (4 atoms): 11 s on 16 vCPUs (Intel Xeon).", "melt, quench and vibrations of the glass with PET-MAD, 6 runs (100 atoms): 1,461 to 2,116 s each on 4 vCPUs (AMD EPYC).", "r²SCAN relaxation of the glass in our DFT code, 6 runs (100 atoms): 151 to 669 s each on 16 vCPUs (AMD EPYC, Intel Xeon).", "levels of the glass in our DFT code, once with HSE06 and twice with dielectric-dependent PBE0, 6 runs (100 atoms): 406 to 1,435 s each on 16 vCPUs (Intel Xeon).", "melt and quench of the insulator on the channel with PET-MAD, 10 runs (277 atoms): 900 to 4,886 s each on 16 vCPUs (AMD EPYC).", "r²SCAN relaxation of the stack in our DFT code, 10 runs (367 atoms): 491 to 1,973 s each on 16 vCPUs (AMD EPYC, Intel Xeon)."]}